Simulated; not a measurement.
{"formula": "LiInGeO4", "space_group": "Pnma", "property": "Seebeck coefficient against doping and temperature", "of": {"carriers": "holes"}, "method": {"name": "Boltzmann equation at a constant relaxation time, on r²SCAN's bands with spin–orbit coupling", "program": "The DFT code and BoltzTraP2 26.3.1", "known_error": "In our only tests with gaps over 1 eV in r²SCAN, on three oxides and TiCoSb, whose gaps reach 2.2 eV, it fell short of all 14 measured coefficients, typically by a third. Our checks add no k-points between the lines that a note describes, so a value can occasionally be off by several times what they show, above all where many bands cross near an edge, as in a supercell."}, "notes": ["Each mass is that of one parabolic band with as many holes and the same conductivity or Seebeck coefficient.", "While one sign of carrier conducts, the coefficient depends on how the relaxation time changes with energy, and not on its length. The second set of values has scattering in proportion to the density of states, which in doped crystals missed measurements by more, nearly always falling short, and sometimes had the wrong sign.", "Doping only moves the Fermi level in the static crystal's bands, which is crude at 10²¹ per cm³. Phonon drag and polarons are left out, and whether the crystal can be so doped or so heated isn't calculated.", "The remaining notes are on the crystal's structure and ground state.", "The gap in r²SCAN is typically 20 to 30% too narrow, by our tests."], "caution": "Some of these results are doubtful; see the notes after them.", "values": {"net_doping_per_cm3": [1e+18, 1e+19, 1e+20, 1e+21], "seebeck_coefficient_microvolt_per_K": {"300 K": [674, 476, 281, 113], "600 K": [770, 572, 375, 187], "900 K": [824, 626, 428, 234]}, "seebeck_coefficient_with_scattering_by_density_of_states_microvolt_per_K": {"300 K": [617, 419, 224, 56], "600 K": [706, 507, 310, 121], "900 K": [762, 564, 366, 172]}, "seebeck_coefficient_by_axis_microvolt_per_K": {"a": {"300 K": [655, 456, 261, 153], "600 K": [880, 682, 487, null], "900 K": [null, null, null, null]}, "b": {"300 K": [678, 480, 286, 116], "600 K": [768, 570, 372, 182], "900 K": [815, 616, 418, 223]}, "c": {"300 K": [652, 454, 258, 83], "600 K": [754, 556, 359, 178], "900 K": [827, 629, 432, 243]}}, "conductivity_over_relaxation_time_1e18_per_ohm_m_s": {"300 K": [0.012, 0.12, 1.1, 9.2], "600 K": [0.0077, 0.077, 0.76, 6.6], "900 K": [0.0053, 0.053, 0.52, 4.8]}, "conductivity_over_relaxation_time_by_axis_1e18_per_ohm_m_s": {"a": {"300 K": [0.00093, 0.0092, 0.088, 0.54], "600 K": [0.00087, 0.0087, 0.086, null], "900 K": [null, null, null, null]}, "b": {"300 K": [0.029, 0.29, 2.9, 24], "600 K": [0.02, 0.2, 1.9, 17], "900 K": [0.013, 0.13, 1.3, 12]}, "c": {"300 K": [0.0046, 0.045, 0.44, 2.9], "600 K": [0.0025, 0.025, 0.24, 2.0], "900 K": [0.0017, 0.017, 0.16, 1.5]}}, "fermi_level_below_the_valence_band_top_eV": {"300 K": [-0.14, -0.08, -0.02, 0.06], "600 K": [-0.35, -0.23, -0.11, 0.02], "900 K": [-0.59, -0.41, -0.23, -0.04]}, "conductivity_mass_in_electron_masses": {"300 K": [2.4, 2.4, 2.5, 3.1], "600 K": [3.7, 3.7, 3.7, 4.2], "900 K": [5.3, 5.4, 5.4, 5.9]}, "seebeck_mass_in_electron_masses": {"300 K": [4.1, 4.1, 4.1, 4.2], "600 K": [4.3, 4.3, 4.3, 4.3], "900 K": [4.3, 4.3, 4.3, 4.3]}, "highest_power_factor_over_relaxation_time_1e10_W_per_m_K2_s": {"300 K": 13, "600 K": 23, "900 K": 26}, "doping_at_that_power_factor_per_cm3": {"300 K": 5e+20, "600 K": 1e+21, "900 K": 1e+21}, "seebeck_coefficient_at_that_power_factor_microvolt_per_K": {"300 K": 155, "600 K": 187, "900 K": 234}, "gap_of_these_bands_eV": 3.17}, "structure": {"cell": {"a": 10.738, "b": 6.088, "c": 4.999}, "sites": [["Li", "4a", 0, 0, 0], ["In", "4c", 0.2282, 0.25, 0.4912], ["Ge", "4c", 0.4135, 0.25, 0.9395], ["O", "4c", 0.0599, 0.25, 0.712], ["O", "4c", 0.4064, 0.25, 0.2847], ["O", "8d", 0.166, 0.5317, 0.2721]], "relaxed_in": "r²SCAN", "starting_structure": "a calculated one from the Materials Project"}, "ground_state": {"method": "r²SCAN", "program": "dft", "energy_above_hull_meV_per_atom": 0, "magnetic_order": "none"}, "notes_on_the_results": {"notes": ["The bands have a gap of 3.17 eV, against a gap of 3.17 eV without spin–orbit coupling.", "Within 0.3 eV of their top, the valence bands have maxima at Γ (one valley), at the zone-boundary point k = (0.5, 0, 0) (one valley, 0.01 eV lower), at the zone-boundary point k = (0, 0.5, 0.5) (one valley, 0.13 eV lower), at the zone-boundary point k = (0, 0.5, 0.5) (one valley, 0.14 eV lower) and further off at other points. Here k is in the reciprocal axes of the conventional cell. Valleys with a barrier of under 15 meV between them count as one. Where two bands cross, the interpolation can make the crossing look like a valley.", "The sums count the calculated bands' states within 1.2 eV of the band edges, with BoltzTraP2's limit on the Fermi function's argument (fd._FD_XMAX) set to 60. For the second set, our script finds the mean squared velocity at each energy in bins of 0.005 meV, on up to eight randomly shifted k-meshes.", "BoltzTraP2 interpolated the bands from 254 k-points that symmetry leaves distinct, and misses further points near the edges by about 1 meV. The crystal's lattice planes lie up to 10.7 Å apart, so each k-point near a band edge was put on a line of 12 across the zone, at right angles to those planes. As a check, the sums were repeated with lines of half as many, and with a Fourier series that is smoother from one line to the next, each time with other random shifts. That changes the given tables of Seebeck coefficients and conductivities by 5% or less, with a coefficient's size taken as at least 86 μV/K and at most 500. Any that it changes by over 5%, or doesn't give, is null, as is an axis's coefficient wherever its conductivity is. So is any mass or power factor that rests on one, or itself changes by over 10%, or whose best doping isn't settled.", "The values without an axis are for grains of all orientations side by side. It can conduct under 5% as well along a as it does at best, so the coefficient there is of little use.", "The highest power factor is sought among the dopings of 10¹⁷ to 10²¹ per cm³ that give the coefficient the carriers' own sign, and leave the Fermi level within 0.5 eV of the gap. At 600 and 900 K it is still rising at one of those limits."]}, "run_times": {"this_property": ["r²SCAN+SOC single point with band energies, 3 runs (28 atoms, 36 k-points): from 27 s (bands at 27 k-points) to 70 s (bands at 30 k-points) on 16 vCPUs (Intel Xeon), summing to 2.4 min.", "r²SCAN+SOC single point with band energies (28 atoms, 36 k-points, bands at 158 k-points): 1.7 min on 16 vCPUs (Intel Xeon).", "BoltzTraP2, band interpolation and Boltzmann transport, 3 runs (28 atoms, 20 bands): from 35 s (173 irreducible k-points) to 36 s (254 irreducible k-points) on 4 vCPUs (AMD EPYC), summing to 1.8 min.", "BoltzTraP2, band interpolation and search for valleys (28 atoms, 20 bands, 102 irreducible k-points): 2 s on 4 vCPUs (AMD EPYC).", "Together these used 72 vCPU-minutes."]}}